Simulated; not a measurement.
{"formula": "UHBr6", "space_group": "P-1", "property": "band gap", "method": {"name": "HSE06, without phonons or spin–orbit coupling", "program": "dft", "known_error": "We have no test on such magnets, and in our tests on four magnetic dioxides of actinides HSE06 missed the measured gap by 0.3 eV on average."}, "notes": ["Whether the gap is direct is judged in the zone of the magnetic cell, which is twice as large as the crystal's primitive cell and folds its bands.", "Spin–orbit coupling, which is left out, splits a partly filled f shell, and may change this gap markedly.", "The remaining notes are on the crystal's structure and ground state.", "A partly filled 5f shell has several states in r²SCAN, and a calculation can end in one that is up to 0.1 eV per atom above the lowest, with another gap and another ranking of the magnetic orders.", "The ground state's moments on uranium are the spins alone, without the orbital moments that spin–orbit coupling brings. The real moments on uranium, and their order, may be quite different, or they may vanish.", "r²SCAN puts the filled 5f levels of uranium too high and the empty ones too low, so the real gap may be much wider than r²SCAN's, as it was by 1.5 to 2 eV in our tests of three dioxides.", "r²SCAN+rVV10 can choose the wrong magnetic order, or give one to a crystal that really has none."], "caution": "The crystal's structure or ground state is in some doubt; see the notes after the results.", "values": {"band_gap_eV": 2.73, "gap_type": "indirect", "least_direct_gap_eV": 2.77, "band_gap_with_spin_orbit_eV": null}, "structure": {"cell": {"a": 6.845, "b": 7.243, "c": 6.737, "alpha": 64.06, "beta": 59.81, "gamma": 61.58}, "sites": [["U", "1a", 0, 0, 0], ["H", "1c", 0, 0.5, 0], ["Br", "2i", 0.0911, 0.7542, 0.3901], ["Br", "2i", 0.2319, 0.2743, 0.9221], ["Br", "2i", 0.4094, 0.7567, 0.751]], "relaxed_in": "r²SCAN+rVV10", "starting_structure": "a calculated one from the Alexandria database"}, "ground_state": {"method": "r²SCAN+rVV10", "program": "dft", "energy_above_hull_meV_per_atom": 8, "band_gap_eV": 1.45, "band_gap_with_spin_orbit_eV": 1.2, "magnetic_order": "antiferromagnetic"}, "notes_on_the_results": {"notes": ["HSE06 with spin–orbit coupling isn't set up here for magnets. The change that the coupling makes in r²SCAN+rVV10 would leave a gap of 2.48 eV, but what it does to this partly filled shell there needn't hold in HSE06.", "The remaining notes are on the crystal's structure and ground state.", "The crystal's relaxation moved far from the starting structure."]}, "run_times": {"this_property": ["HSE06 single point with band energies, 2 runs (16 atoms, 18 k-points, bands at 6 k-points, spin-polarised): 8.1 to 9.6 min each on 16 vCPUs (Intel Xeon).", "PBEsol+U single point, 2 runs (16 atoms, 12 k-points, spin-polarised): 7 to 9 s each on 4 vCPUs (AMD EPYC).", "PBEsol+U search for the lowest filling of the orbitals (16 atoms, 12 k-points, spin-polarised, light settings): 33 s on 4 vCPUs (AMD EPYC).", "Together these used 4.8 vCPU-hours."]}}